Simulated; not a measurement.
{"formula": "MnWO4", "space_group": "Cmcm", "property": "band gap", "method": {"name": "HSE06, without phonons or spin–orbit coupling, but for the values that name the coupling", "program": "dft", "known_error": "In our tests on 44 magnetic insulators of 3d metals, HSE06 missed the measured gap, mostly an edge of absorption, by 0.7 eV on average, and was usually too wide."}, "notes": ["Whether the gap is direct is judged in the zone of the magnetic cell, which is twice as large as the crystal's primitive cell and folds its bands.", "Excitations within a partly filled d shell can absorb light far below this gap.", "That is with the moments along c, and is only an estimate, since a magnet's band edges may be other states in the two methods.", "The remaining notes are on the crystal's structure and ground state.", "r²SCAN+U can choose the wrong magnetic order, or give one to a crystal that really has none."], "caution": "The crystal's structure or ground state is in some doubt; see the notes after the results.", "structure": {"cell": {"a": 5.882, "b": 8.806, "c": 6.645}, "sites": [["Mn", "4a", 0, 0, 0], ["W", "4c", 0, 0.3553, 0.25], ["O", "8f", 0, 0.2382, 0.036], ["O", "8g", 0.2471, 0.9726, 0.25]], "relaxed_in": "r²SCAN+U (U = 1.7 eV on Mn and 3 eV on W)", "starting_structure": "a calculated one from the Open Quantum Materials Database"}, "values": {"band_gap_eV": 4.63, "gap_type": "indirect", "least_direct_gap_eV": 4.69, "band_gap_with_spin_orbit_eV": 4.58, "sizes_of_the_largest_moments_within_atomic_spheres_μB": {"Mn": 4.21}}, "measured": ["Measured on MnWO4 (P2/c): ordered moment 4.6 μB (for Mn, at a low temperature, by neutron powder diffraction, on a polycrystal).", "Measured on MnWO4 (wolframite, monoclinic P2/c): ordered moment 4.5 μB (for Mn, 9 K, neutron diffraction).", "Measured on MnWO4 (P2/c): ordered moment 4.42 μB (for Mn)."], "ground_state": {"method": "r²SCAN+U", "program": "dft", "energy_above_hull_meV_per_atom": 74, "band_gap_eV": 3.73, "band_gap_with_spin_orbit_eV": 3.68, "magnetic_order": "antiferromagnetic"}, "notes_on_the_results": {"notes": ["The gap with spin–orbit coupling is HSE06's, less the 0.05 eV that the coupling takes from the gap in r²SCAN+U on this structure.", "The remaining notes are on the crystal's structure and ground state.", "The crystal lies 74 meV per atom above another structure of this formula, a measured one (COD 9013908) in space group P2/c."]}, "run_times": {"this_property": ["HSE06 single point with band energies (24 atoms, 24 k-points, bands at 5 k-points, spin-polarised): 41 s on 16 vCPUs (Intel Xeon)."]}}